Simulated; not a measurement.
{"formula": "Ca5Mg3", "space_group": "P4/mmm", "property": "relaxed structure and formation energy", "method": {"name": "r²SCAN", "program": "dft", "known_error": "On alloys and other crystals with few anions or none in our tests, it missed measured formation enthalpies by 0.05 eV per atom and volumes by 1.5% on average. Its competing phases and elements may have used one too. Put on one zero, their energies agreed within 0.13 meV per atom in nine of ten, but about one magnetic run in fifty ended in another state."}, "notes": ["A learned potential took the relaxation's first steps, and DFT finished it. No distortion of lower symmetry was looked for, except any that an order of spins or orbitals brings, so the crystal may be unstable against one.", "The hull is built from a list of measured and predicted phases of these elements, in the same method. Most of those were relaxed by a learned potential and then loosely by DFT, which in a few left the potential's cell as it was.", "The states at the Fermi level are averaged over about 0.1 eV.", "A label such as Ca1 counts that element's sites, in the structure's order.", "The formation energy is relative to fcc Ca and hcp Mg."], "caution": "Some of these results are doubtful; see the notes after them.", "structure": {"cell": {"a": 3.974, "c": 17.405}, "sites": [["Ca", "1a", 0, 0, 0], ["Ca", "2g", 0, 0, 0.2275], ["Ca", "2h", 0.5, 0.5, 0.3865], ["Mg", "1b", 0, 0, 0.5], ["Mg", "2h", 0.5, 0.5, 0.1142]], "relaxed_in": "r²SCAN", "before_relaxation": {"source": "a calculated one from the Alexandria database", "space_group": "P4/mmm", "cell": {"a": 3.909, "c": 17.77}, "sites": [["Ca", "1a", 0, 0, 0], ["Ca", "2g", 0, 0, 0.2279], ["Ca", "2h", 0.5, 0.5, 0.3856], ["Mg", "1b", 0, 0, 0.5], ["Mg", "2h", 0.5, 0.5, 0.1151]]}}, "values": {"formation_energy_eV_per_atom": -0.056, "energy_above_hull_meV_per_atom": 18, "cohesive_energy_eV_per_atom": 2.0, "band_gap_eV": 0.0, "states_at_fermi_level_per_eV_per_atom": 0.9, "unenhanced_sommerfeld_coefficient_mJ_per_K2_per_mol_of_atoms": 2.12, "density_g_per_cm3": 1.65, "volume_Å3_per_atom": 34.37, "magnetic_order": "none", "dimensions_of_bonding": 3, "is_polar": false, "nearest_neighbours_Å": {"Ca–Mg": 3.43}, "neighbours": {"Ca1": "8 Mg at 3.44 Å and 6 Ca (2 at 3.96 and 4 at 3.97 Å)", "Ca2": "4 Mg at 3.43 Å and 9 Ca (4 at 3.94, 1 at 3.96 and 4 at 3.97 Å)", "Ca3": "4 Mg at 3.44 Å and 9 Ca (4 at 3.94, 1 at 3.95 and 4 at 3.97 Å)", "Mg1": "8 Ca at 3.44 Å [cube]", "Mg2": "8 Ca (4 at 3.43 and 4 at 3.44 Å) [cube]"}, "shortest_distances_of_other_pairs_Å": {"Mg–Mg": 3.97}, "lowest_mixture_of_other_formulas": [{"formula": "CaMg2", "space_group": "P6_3/mmc", "share_of_atoms": 0.562, "formation_energy_eV_per_atom": -0.131, "structure_is_from": "the Materials Project"}, {"formula": "Ca", "share_of_atoms": 0.438}], "energy_above_that_mixture_meV_per_atom": 18}, "notes_on_the_results": {"notes": ["Learned potentials relaxed some other structures of this formula and put them higher, and DFT didn't calculate them, so one may still be lower. The nearest is in space group I4/mcm, and is estimated to lie about 55 meV per atom higher.", "The relaxed crystal is itself among the listed phases, one from Alexandria.", "No lower state came from starting with parallel or opposed spins."]}, "run_times": {"relaxation_and_ground_state": ["The learned potential PET-MAD, first guess at the structure, which DFT may not use (8 atoms): 17 s on 4 vCPUs (AMD EPYC).", "r²SCAN single point, 10 runs: from 8 s (8 atoms, 128 k-points, light settings) to 31 s (16 atoms, 64 k-points, spin-polarised, light settings) on 4 vCPUs (AMD EPYC), summing to 2.6 min.", "r²SCAN single point (16 atoms, 64 k-points, spin-polarised, light settings): 12 s on 16 vCPUs (AMD EPYC).", "r²SCAN relaxation (8 atoms, 196 k-points, 5 steps): 11 s on 16 vCPUs (AMD EPYC).", "r²SCAN single point with band energies (8 atoms, 196 k-points, bands at 111 k-points): 11 s on 16 vCPUs (AMD EPYC).", "Together these used 21 vCPU-minutes."]}}